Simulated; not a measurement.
{"formula": "Li3Y2PuS6", "space_group": "C2/m", "property": "effective masses", "method": {"name": "r²SCAN without spin–orbit coupling or phonons, as the bare bands' conductivity masses, averaged over each edge's carriers at 300 K", "program": "The DFT code and BoltzTraP2 26.3.1"}, "notes": ["A carrier's mass is the harmonic mean over directions.", "The distance to the next band is the least at one k-point, among the states within 0.1 eV of the edge.", "A density-of-states mass is that of one band with both spins which would hold as many carriers.", "The moments are held in their order, which a real crystal may have lost at 300 K. Another order, even of nearly the same energy, can halve or double a heavy mass.", "Values are capped at 50 mₑ. A heavier mass is only rough, and the interpolation's noise can make it far too light.", "In reality an actinide's 5f bands are much changed by spin–orbit coupling and by correlation, which are left out, so the figures for any edge that is made of them are only a rough guide.", "Coordinates of k are in the reciprocal axes of the conventional cell.", "The remaining notes are on the crystal's structure and ground state.", "A partly filled 5f shell has several states in r²SCAN, and a calculation can end in one that is up to 0.1 eV per atom above the lowest, with another gap and another ranking of the magnetic orders.", "r²SCAN puts the filled 5f levels of plutonium too high and the empty ones too low, so the real gap may be much wider than r²SCAN's.", "With spin–orbit coupling a gap in r²SCAN is usually too narrow, so it needn't be nearer the real one than the gap without.", "r²SCAN can choose the wrong magnetic order, or give one to a crystal that really has none."], "caution": "Some of these results are doubtful; see the notes after them.", "values": {"electron_mass_mₑ": 10, "electron_masses_by_direction_mₑ": {"along b": 5.3, "along [10−1]": 12, "at 3° from [101]": "over 50"}, "electron_density_of_states_mass_mₑ": 11, "effective_density_of_conduction_states_at_300_K_per_cm3": 9.8e+20, "conduction_bottom_at": "near k = (0.32, 0.57, −0.34)", "distance_to_the_next_conduction_band_of_its_spin_eV": 0.0, "distance_to_the_conduction_bottom_of_the_other_spin_eV": 0.41, "hole_mass_mₑ": 44, "hole_masses_by_direction_mₑ": {"at 10° from c": 23, "at 10° from the normal to the bc plane": "over 50", "along b": "over 50"}, "hole_density_of_states_mass_mₑ": 12, "effective_density_of_valence_states_at_300_K_per_cm3": 9.9e+20, "valence_top_at": "zone-boundary point k = (0, 1, 0)", "distance_to_the_next_valence_band_of_its_spin_eV": 0.08, "distance_to_the_valence_top_of_the_other_spin_eV": 1.35}, "structure": {"cell": {"a": 6.848, "b": 11.825, "c": 6.571, "beta": 110.21}, "sites": [["Li", "2a", 0, 0, 0], ["Li", "4g", 0, 0.3296, 0], ["Y", "4h", 0, 0.1663, 0.5], ["Pu", "2d", 0, 0.5, 0.5], ["S", "4i", 0.2444, 0, 0.7512], ["S", "8j", 0.2472, 0.1693, 0.2498]], "relaxed_in": "r²SCAN", "starting_structure": "a calculated one from the Alexandria database"}, "ground_state": {"method": "r²SCAN", "program": "dft", "energy_above_hull_meV_per_atom": 6, "magnetic_order": "ferromagnetic", "kind_of_order_is_decided_in_this_method": false}, "notes_on_the_results": {"notes": ["Electrons, whose edge lies at a point near k = (0.32, 0.57, −0.34): 5.28 mₑ along b, 11.9 along [10−1] and 53 at 3° from [101], with a harmonic mean of 10.3. Their density-of-states mass, that of one band with both spins which would hold as many carriers as all their valleys do, is 11.5 mₑ. At the edge's own wavevector, the next band of its spin lies 0.18 eV higher. Among the states within 0.1 eV of the edge, that vertical distance falls to zero. The other spin's edge lies about 0.41 eV higher.", "Holes, whose edge lies at the zone-boundary point k = (0, 1, 0): 22.8 mₑ at 10° from c, 54 at 10° from the normal to the bc plane and 160 along b, with a harmonic mean of 43.7. Their density-of-states mass, that of one band with both spins which would hold as many carriers as all their valleys do, is 11.6 mₑ. At the edge's own wavevector, the next band of its spin lies 0.21 eV lower. Among the states within 0.1 eV of the edge, that vertical distance falls to about 0.08 eV. The other spin's edge lies about 1.35 eV lower.", "HSE06 puts the conduction bottom at zone-boundary point k = (0, 1, 0), so the electrons' masses may differ from these.", "HSE06 puts the valence top at Γ, so the holes' masses may differ from these.", "The gap of these bands, 0.94 eV, is well under HSE06's, 2.21, so their edges may be other states than the real ones, or have other shapes.", "The remaining notes are on the crystal's structure and ground state.", "The ground state's moments on plutonium are the spins alone, without the orbital moments that spin–orbit coupling brings. The real moments on plutonium, and their order, may be quite different, or they may vanish.", "The magnetic order is undecided, since the lowest states are too close to rank with confidence."], "on_the_method": {"known_error": "We have no test on magnets or on bands as narrow as its electrons' and holes', whose masses depend strongly on the functional, and whose real carriers often hop as small polarons."}}, "run_times": {"this_property": ["r²SCAN single point with band energies, 6 runs (12 atoms, 192 k-points, spin-polarised): from 39 s (bands at 1 k-point) to 75 s (bands at 320 k-points) on 16 vCPUs (Intel Xeon), summing to 6.3 min.", "BoltzTraP2, band interpolation and Boltzmann transport (12 atoms, 7 bands, 483 irreducible k-points): 6 s on 4 vCPUs (AMD EPYC).", "Together these used 1.7 vCPU-hours."]}}